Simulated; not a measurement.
{"formula": "LaRh6In5", "space_group": "Cmmm", "property": "plasma frequency and Fermi velocity", "method": {"name": "r²SCAN", "program": "The DFT code and BoltzTraP2 26.3.1", "known_error": "In our tests on 28 metals, its plasma frequencies missed the measured ones by 13% in the median and were mostly too high, most of all in the magnets Fe and FeSn, at 1.7 and 2.6 times the measured."}, "notes": ["BoltzTraP2 interpolated the bands from 430 irreducible k-points. The sums over the Fermi surface are at 300 K, without spin–orbit coupling. The plasma frequency is Drude's, unscreened. All electrons are taken to have one mean free path λ, which isn't calculated. Correlations that make electrons heavier are left out."], "values": {"plasma_frequency_eV": 3.29, "rms_fermi_velocity_1e5_m_per_s": 4.84, "resistivity_times_mean_free_path_1e-16_ohm_m2": 23.5, "lowest_plasma_frequency_eV": 3.03, "highest_plasma_frequency_eV": 3.55, "resistivity_times_mean_free_path_along_best_axis_1e-16_ohm_m2": 17.6, "resistivity_times_mean_free_path_along_worst_axis_1e-16_ohm_m2": 30.6}, "structure": {"cell": {"a": 4.535, "b": 13.657, "c": 6.77}, "sites": [["La", "2a", 0, 0, 0], ["Rh", "4l", 0, 0.5, 0.269], ["Rh", "8n", 0, 0.1713, 0.2606], ["In", "2d", 0, 0, 0.5], ["In", "4i", 0, 0.3289, 0], ["In", "4j", 0, 0.334, 0.5]], "relaxed_in": "r²SCAN", "starting_structure": "a calculated one from the Alexandria database"}, "ground_state": {"method": "r²SCAN", "program": "dft", "energy_above_hull_meV_per_atom": 40, "magnetic_order": "none"}, "notes_on_the_results": {"notes": ["The plasma frequency is 3.55 eV along c, 3.27 along a and 3.03 along b, with a root mean square of 3.29. On their own k-mesh, these sums have 0.31 states per eV and atom at the Fermi level.", "The resistivity times λ is 17.6 × 10⁻¹⁶ Ω m² along c, 26.2 along a and 30.6 along b, with a harmonic mean of 23.5."]}, "run_times": {"this_property": ["r²SCAN single point with band energies, 5 runs (12 atoms, 192 k-points): from 13 s (bands at 72 k-points) to 20 s (bands at 320 k-points) on 16 vCPUs (AMD EPYC), summing to 83 s.", "BoltzTraP2, band interpolation and Boltzmann transport, 3 runs (12 atoms, 7 bands): from 6 s (72 irreducible k-points) to 7 s (430 irreducible k-points) on 4 vCPUs (AMD EPYC), summing to 20 s.", "Together these used 23 vCPU-minutes."]}}